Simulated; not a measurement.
{"title": "Selective deposition: a molecule's loss from a full layer of EtSH [ethanethiol] on amorphous HfO₂ with 6.7 OH per nm², by heat", "notation": "A star marks what is bound to the surface. Where an atom or a bond is called the face's, it may be the layer's.", "scope": "Only a few sorts of loss were searched, and “the by-product” is whatever leaves the layer. The molecule's going back as it came isn't among them. A step that takes a proton of the face's was tried only for a molecule with one nearby. No other isomer of what leaves was searched.", "series": [{"series": "Selective deposition: a molecule's loss from a layer of EtSH [ethanethiol] on each surface, by heat", "what_changes": "the surface"}, {"series": "Selective deposition: a molecule's loss from a layer of each inhibitor on amorphous HfO₂ with 6.7 OH per nm², by heat", "what_changes": "the inhibitor"}], "method": {"slab": "The slab was cut from a glass that the learned potential PET-MAD-S 1.6 quenched from the melt, and that r²SCAN+rVV10 relaxed to zero stress. Its lower part is held, and carries three split water molecules. That potential placed the water, and annealed the slab, and r²SCAN+rVV10 then chose among several forms. It carries a layer of C₂H₅S from EtSH, held by S–Hf bonds, in place of some of the face's OH (EtSH + OH* → C₂H₅S* + H₂O), with 4 in the cell, or 3.3 per nm². Learned potentials proposed that packing, and it's full by our own criterion. For each sort of loss up to three molecules were tried, from the half that the potential finds better held (or the nearest pairs, for a disulfide), and the easiest is given. A weaker one may go sooner, and the last ones later. For this record DFT relaxed all but the 49 held atoms of the slab's 129 (Hf₂₈C₈H₃₀S₄O₅₉), in a periodic cell of 11.05 by 10.82 Å at 92° (1.19 nm²) that is 30 Å high.", "dft": "Plane-wave PAW DFT, with a cutoff of 540 eV (around which the plane waves fade out), the Γ point alone, Gaussian smearing of 0.01 eV and a dipole correction. Each gas is one molecule in a box, at the same cutoff. Structures were converged on r²SCAN+rVV10's own forces, to 0.03 eV/Å unless a doubt says otherwise, by our optimiser, in which a learned potential only chooses the next point. Each energy is then a single point with a search for lower electronic states, magnetic ones included. The values in HSE06-D3(BJ), optB88-vdW, rev-vdW-DF2 and ωB97M-V are such single points on r²SCAN+rVV10's structures, and not those methods' own minima or saddles.", "search_for_reactions": "The sorts of reaction were chosen by rule, from the molecule's groups and the face's sites. Each was searched with the potential PET-MAD (PET-MAD-S 1.6, learned from r²SCAN without spin), with D3(BJ) added, from many conformers at a few sites of each kind, by climbing from half-made bonds and by driving them. DFT followed the likeliest paths of the likeliest sorts, going by their tops and by how firmly their products are held. A product is its own path's, and a lower one may lie at another site. A saddle has a negative curvature in DFT, and was followed down on both sides. No barrier was searched for between the layer and a path's own start. A lower path, or another reaction altogether, may exist.", "warnings": "The optimiser's points go through the program's interface for dynamics, which can warn of a trajectory's energy whenever the search jumps to an unrelated structure. A real change of electronic state at a given structure shows against its single point, and is then listed as a doubt.", "states": "All of these are r²SCAN+rVV10's, unless a key names another method. An atom's number is its place in the cell, and a bonded neighbour is any atom within about 1.3 times the sum of the covalent radii, which at a saddle can be a mere contact. Energies count from the surface before the step, with any arriving gas far away. An imaginary wavenumber is from DFT's curvature along a direction that the optimiser's model gave, so its size is a lower limit. A slab's gap and edges are those of the whole thin slab at its k-points, surface states and underside included, so they aren't the material's own. Where a molecule has no bound empty level, its LUMO is a state of its box. The dipole is the whole cell's, and is positive where its positive end is on top. Lists of vibrations hold the other atoms still, and so can give a smaller imaginary one. Positions are those of the molecule and the atoms that hold it, with the vacuum along +z."}, "known_errors": ["This method's transition states missed our check against measurements: r²SCAN+rVV10 put 18 of 19, mostly of small molecules on silicon and metals, lower against the gas than experiments do, and was off by 0.38 eV on average (76% of their mean size, or 3.7 decades in a rate at 250 °C), and rev-vdW-DF2 by 0.30 eV (59%). A second check judged r²SCAN+rVV10's mean errors by pass marks that we fixed beforehand. Its measurements are mostly of small molecules, and its desorptions mostly of weakly bound ones, near 200 K. The 55 free-energy barriers to desorption from metals were 22% off, mostly too high, which passes, but is no better than guessing one value for all (rev-vdW-DF2 was 30% off, mostly too low, and misses). Without Au and Ag r²SCAN+rVV10's error is 32%, which would miss. The 31 on bare oxides and graphite were 18% off, which passes (rev-vdW-DF2 was 29% off, and misses). The 20 prefactors of desorption were 1.5 decades off, mostly too high, which only just passes, but is no better than guessing one value for all. The 16 free-energy barriers to a first reaction on metals were 26% off, mostly too low, which misses (rev-vdW-DF2 was 26% off, mostly too low, and misses). The 14 free-energy barriers to a layer's decomposition on metals were 51% off, mostly too high, which misses, and is no better than guessing one value for all (rev-vdW-DF2 was 50% off, and misses). The worst was four times too high, in a perfect layer that left its fragments no free site, and 3 more layers gave no value. The 10 chances that a precursor reacts at a collision were 4.2 decades off, too high in 8, which misses, and is no better than guessing one value for all (rev-vdW-DF2 was 4.0 decades off, too high in 8, and misses). About half of those references are our estimates from the dose that saturates a face, whereas the calculation is for its best site. The 12 chances that H₂ or CH₄ reacts at a collision with a metal were 1.6 decades off, too high in 12, which passes (rev-vdW-DF2 was 1.0 decades off, too high in 10, and passes). The 43 full layers' densities were 27% off, which misses. On metals the outcome was right for 42 of 43 molecules that react on heating, and 18 of 27 that leave whole, which misses. Another 5 of its slowest cases hadn't ended. No rate was checked for a precursor of Mo, Ru or Hf, on a native oxide, or for any precursor on a layer.", "Outside the rates, energies are electronic ones, extrapolated to no smearing, with no zero-point, thermal or entropy terms and no spin–orbit coupling. They hold for this slab and coverage, and the slab's size wasn't varied for this case.", "The layer is one small, perfect patch, and its neighbours' rearranging adds noise to every energy. A molecule beside a gap, a step or an earlier loss may go much sooner. One that has made further bonds to the face or to its neighbours, which this layer leaves out, may go much later.", "These are calculated steps on ideal slabs, and no forecast of whether or where a film grows, even where the methods agree. A rule that we built on such steps called 22 of 50 published cases of selective deposition rightly (44%), where always saying “no selectivity” gets 25."], "doubts": ["This is one patch of 1.2 nm² of one glass, whose sites differ from each other and from other patches'."], "reactions": [{"sort": "leaving with a proton of the face's", "equation": "C₂H₅S* + H* → EtSH", "reacting_bonds": {"where_the_path's_search_began": "with the proton of an OH bonded to two Hf, for the second molecule that was tried", "bonds_to_form": ["H93–S100"], "bonds_to_break": ["O92–H93"], "bonds_free_to_break_or_stay": ["S100–Hf64", "S100–Hf74"]}, "outcome": "One saddle was found on the path.", "reference": "Its energies count from another form of the surface, 0.07 eV below the prepared one in r²SCAN+rVV10.", "values": [{"quantity": "energy of the highest saddle, from the surface before it", "eV": {"r²SCAN+rVV10": 0.82, "HSE06-D3(BJ)": 0.9, "optB88-vdW": 0.73, "rev-vdW-DF2": 0.73, "ωB97M-V": 0.94}, "agreement": "The slab's 5 methods with dispersion agree on the sign, and span 0.21 eV, or 26% of r²SCAN+rVV10's value."}, {"quantity": "reaction energy with all the products on the surface, from the surface before it", "eV": {"r²SCAN+rVV10": 0.81, "HSE06-D3(BJ)": 0.89, "optB88-vdW": 0.72, "rev-vdW-DF2": 0.73, "ωB97M-V": 0.89}, "agreement": "The slab's 5 methods with dispersion agree on the sign, and span 0.17 eV, or 21% of r²SCAN+rVV10's value."}, {"quantity": "reaction energy with the by-product in the gas, from the surface before it", "eV": {"r²SCAN+rVV10": 2.34, "HSE06-D3(BJ)": 2.5, "optB88-vdW": 2.26, "rev-vdW-DF2": 2.1, "ωB97M-V": 2.44}, "agreement": "The slab's 5 methods with dispersion agree on the sign, and span 0.40 eV, or 17% of r²SCAN+rVV10's value."}, {"quantity": "desorption energy of the by-product, which includes the surface's relaxation afterwards, with no barrier searched for", "eV": {"r²SCAN+rVV10": 1.53, "HSE06-D3(BJ)": 1.62, "optB88-vdW": 1.54, "rev-vdW-DF2": 1.37, "ωB97M-V": 1.54}, "agreement": "The slab's 5 methods with dispersion agree on the sign, and span 0.25 eV, or 16% of r²SCAN+rVV10's value."}], "notes": ["The search met a form of the surface 0.07 eV below the one that it began from, and energies count from the lower. A state that doesn't share that form may be too high by about as much."], "states": [{"state": "the path's start", "is": "a minimum", "energy_eV": 0.0, "lengths_Å": {"H93–S100": 2.38, "O92–H93": 0.98, "S100–Hf64": 2.65, "S100–Hf74": 2.73}}, {"state": "the saddle", "is": "a saddle", "energy_eV": 0.82, "lengths_Å": {"H93–S100": 1.45, "O92–H93": 1.61, "S100–Hf64": 2.77, "S100–Hf74": 3.14}, "angles_deg": {"O92–H93–S100": 171, "Hf64–S100–H93": 89, "Hf74–S100–H93": 138}, "imaginary_wavenumber_per_cm": 112, "bonded_neighbours_Å": {"Hf64": "O57 2.07, O58 2.09, O75 2.13, O46 2.19, O68 2.21, O81 2.24, S100 2.77", "Hf74": "O51 1.96, O66 2.02, O58 2.07, O72 2.16, O94 2.19, S124 2.81, S100 3.14", "O92": "Hf82 2.01, Hf55 2.04", "H93": "S100 1.45", "S100": "H93 1.45, C99 1.84, Hf64 2.77, Hf74 3.14"}, "bader_charges_e": {"Hf64": 2.67, "Hf74": 2.67, "O92": -1.27, "H93": 0.29, "S100": -0.39}, "gap_eV": {"r²SCAN+rVV10": 3.76, "HSE06-D3(BJ)": 4.66}, "dipole_e_Å": 0.25}, {"state": "the path's end", "is": "a minimum", "energy_eV": 0.81, "lengths_Å": {"H93–S100": 1.39, "O92–H93": 1.83, "S100–Hf64": 2.8, "S100–Hf74": 3.11}, "bonded_neighbours_Å": {"Hf64": "O57 2.06, O58 2.09, O75 2.13, O46 2.19, O68 2.21, O81 2.23, S100 2.80", "Hf74": "O51 1.96, O66 2.02, O58 2.07, O72 2.15, O94 2.19, S124 2.81, S100 3.11", "O92": "Hf82 1.99, Hf55 2.01", "H93": "S100 1.39", "S100": "H93 1.39, C99 1.83, Hf64 2.80, Hf74 3.11"}, "bader_charges_e": {"Hf64": 2.67, "Hf74": 2.67, "O92": -1.27, "H93": 0.2, "S100": -0.3}, "gap_eV": {"r²SCAN+rVV10": 3.72, "HSE06-D3(BJ)": 4.62}, "dipole_e_Å": 0.26}, {"state": "the surface after the step", "is": "a minimum", "bonded_neighbours_Å": {"Hf64": "O57 2.05, O58 2.06, O75 2.13, O46 2.14, O81 2.14, O68 2.21", "Hf74": "O51 1.95, O66 2.00, O58 2.08, O72 2.13, O94 2.15, S124 2.77", "O92": "Hf82 1.95, Hf55 1.97"}, "bader_charges_e": {"Hf64": 2.69, "Hf74": 2.67, "O92": -1.25}, "gap_eV": {"r²SCAN+rVV10": 3.41, "HSE06-D3(BJ)": 4.25}, "band_edges_from_the_vacuum_eV": {"r²SCAN+rVV10": {"highest_filled": -5.65, "lowest_empty": -2.24}, "HSE06-D3(BJ)": {"highest_filled": -6.14, "lowest_empty": -1.88}}, "dipole_e_Å": 0.01}, {"state": "the leaving gas", "is": "a molecule of C₂H₆S", "lengths_Å": {"H93–S100": 1.34}, "bonded_neighbours_Å": {"H93": "S100 1.34", "S100": "H93 1.34, C99 1.82"}, "bader_charges_e": {"H93": -0.06, "S100": 0.0}, "homo_lumo_gap_eV": {"r²SCAN+rVV10": 5.41, "HSE06-D3(BJ)": 5.79}}], "vibrations_at_its_top": {"method": "r²SCAN+rVV10, harmonic, with imaginary wavenumbers written as negative", "moving_atoms": "C2H6OS", "zero_point_energy_less_the_reactants_eV": -0.1, "wavenumbers_per_cm": [3126, 3106, 3091, 3060, 3020, 1511, 1486, 1479, 1462, 1393, 1297, 1267, 1121, 1068, 1007, 982, 829, 764, 648, 531, 464, 343, 279, 257, 188, 152, 121, 95, 68, -43]}, "positions_Å": {"the saddle": "O46 2.80 10.19 12.60; O51 3.51 13.60 14.52; Hf55 4.13 16.48 16.94; O57 0.42 9.89 13.69; O58 4.10 10.98 14.69; Hf64 2.21 10.07 14.71; O66 6.18 12.77 15.03; O68 3.03 8.07 14.26; O72 5.00 14.47 16.84; Hf74 4.38 12.60 15.95; O75 1.29 11.95 15.06; O81 0.90 8.62 15.81; Hf82 1.92 6.83 15.48; O92 3.04 7.13 17.12; H93 3.07 8.72 17.36; O94 2.59 13.36 16.93; C98 0.99 9.31 19.12; C99 1.38 10.45 18.20; S100 2.99 10.17 17.37; H101 0.04 9.55 19.61; H102 0.86 8.39 18.55; H103 1.74 9.14 19.89; H104 0.63 10.61 17.42; H105 1.52 11.39 18.74; S124 6.43 11.33 17.40", "the surface after the step": "O46 2.80 10.20 12.61; O51 3.50 13.56 14.48; Hf55 4.14 16.44 16.93; O57 0.40 9.88 13.67; O58 4.04 10.92 14.83; Hf64 2.18 10.04 14.66; O66 6.17 12.74 14.98; O68 3.05 8.05 14.25; O72 5.07 14.46 16.81; Hf74 4.42 12.64 15.92; O75 1.28 11.93 15.06; O81 0.99 8.68 15.81; Hf82 1.97 6.82 15.52; O92 3.04 7.00 17.14; O94 2.63 13.33 16.90; S124 6.33 11.28 17.39"}}, {"sort": "loss of an alkene", "equation": "C₂H₅S* → C₂H₄ + S* + H*", "reacting_bonds": {"where_the_path's_search_began": "with a hydrogen going to an O atom bonded to three Hf, for the second molecule that was tried", "bonds_to_form": ["H102–O81"], "bonds_to_break": ["S100–C99", "C98–H102"]}, "outcome": "One saddle was found on the path.", "reference": "Its energies count from another form of the surface, 0.06 eV below the prepared one in r²SCAN+rVV10.", "values": [{"quantity": "energy of the highest saddle, from the surface before it", "eV": {"r²SCAN+rVV10": 2.08, "HSE06-D3(BJ)": 2.18, "optB88-vdW": 1.98, "rev-vdW-DF2": 1.96, "ωB97M-V": 2.43}, "agreement": "The slab's 5 methods with dispersion agree on the sign, and span 0.47 eV, or 23% of r²SCAN+rVV10's value."}, {"quantity": "reaction energy with all the products on the surface, from the surface before it", "eV": {"r²SCAN+rVV10": 1.33, "HSE06-D3(BJ)": 1.32, "optB88-vdW": 1.28, "rev-vdW-DF2": 1.31, "ωB97M-V": 1.29}, "agreement": "The slab's 5 methods with dispersion agree on the sign, and span 0.05 eV, or 4% of r²SCAN+rVV10's value."}, {"quantity": "reaction energy with the by-product in the gas, from the surface before it", "eV": {"r²SCAN+rVV10": 1.74, "HSE06-D3(BJ)": 1.82, "optB88-vdW": 1.77, "rev-vdW-DF2": 1.68, "ωB97M-V": 1.74}, "agreement": "The slab's 5 methods with dispersion agree on the sign, and span 0.14 eV, or 8% of r²SCAN+rVV10's value."}, {"quantity": "desorption energy of the by-product, which includes the surface's relaxation afterwards, with no barrier searched for", "eV": {"r²SCAN+rVV10": 0.41, "HSE06-D3(BJ)": 0.5, "optB88-vdW": 0.49, "rev-vdW-DF2": 0.37, "ωB97M-V": 0.46}, "agreement": "The slab's 5 methods with dispersion agree on the sign, and span 0.13 eV, or 32% of r²SCAN+rVV10's value."}], "notes": ["The search met a form of the surface 0.06 eV below the one that it began from, and energies count from the lower. A state that doesn't share that form may be too high by about as much."], "states": [{"state": "the saddle", "is": "a saddle", "energy_eV": 2.08, "lengths_Å": {"H102–O81": 1.19, "S100–C99": 2.46, "C98–H102": 1.43}, "angles_deg": {"C98–H102–O81": 171}, "imaginary_wavenumber_per_cm": 1111, "bonded_neighbours_Å": {"O81": "H102 1.19, Hf82 2.14, Hf69 2.21, Hf64 2.42", "C98": "H103 1.09, H101 1.09, C99 1.39", "C99": "H105 1.08, H104 1.08, C98 1.39", "S100": "Hf64 2.54, Hf74 2.67", "H102": "O81 1.19"}, "bader_charges_e": {"O81": -1.31, "C98": -0.18, "C99": 0.0, "S100": -1.02, "H102": 0.48}, "gap_eV": {"r²SCAN+rVV10": 3.12, "HSE06-D3(BJ)": 3.87}, "dipole_e_Å": 0.15}, {"state": "the path's end", "is": "a minimum", "energy_eV": 1.33, "lengths_Å": {"H102–O81": 0.97, "S100–C99": 3.7, "C98–H102": 2.49}, "bonded_neighbours_Å": {"O81": "H102 0.97, Hf82 2.19, Hf69 2.23, Hf64 2.53", "C98": "H103 1.08, H101 1.09, C99 1.33", "C99": "H105 1.08, H104 1.09, C98 1.33", "S100": "Hf64 2.49, Hf74 2.64", "H102": "O81 0.97"}, "bader_charges_e": {"O81": -1.34, "C98": -0.06, "C99": -0.05, "S100": -1.18, "H102": 0.62}, "gap_eV": {"r²SCAN+rVV10": 3.19, "HSE06-D3(BJ)": 3.99}, "dipole_e_Å": 0.12}, {"state": "the surface after the step", "is": "a minimum", "lengths_Å": {"H102–O81": 0.97}, "bonded_neighbours_Å": {"O81": "H102 0.97, Hf82 2.20, Hf69 2.23, Hf64 2.58", "S100": "Hf64 2.49, Hf74 2.68", "H102": "O81 0.97"}, "bader_charges_e": {"O81": -1.34, "S100": -1.19, "H102": 0.61}, "gap_eV": {"r²SCAN+rVV10": 3.27, "HSE06-D3(BJ)": 4.07}, "band_edges_from_the_vacuum_eV": {"r²SCAN+rVV10": {"highest_filled": -5.34, "lowest_empty": -2.08}, "HSE06-D3(BJ)": {"highest_filled": -5.77, "lowest_empty": -1.7}}, "dipole_e_Å": 0.06}]}], "run_times": ["r²SCAN+rVV10 relaxation, with the learned potential PET-MAD choosing the steps, 5 runs (120 to 129 atoms): 94 to 138 s each on 16 vCPUs (AMD EPYC, Intel Xeon).", "r²SCAN+rVV10 single point, with a search for lower electronic states, 12 runs (120 to 129 atoms): 134 to 299 s each on 16 vCPUs (AMD EPYC, Intel Xeon).", "search for the step's paths with the learned potential PET-MAD and D3(BJ), 2 runs (129 atoms): 1,446 to 1,449 s each on 32 vCPUs (AMD EPYC, Intel Xeon).", "r²SCAN+rVV10 search for saddles and their ends in the DFT code, with the learned potential PET-MAD choosing the steps, 2 runs (129 atoms): 932 to 1,172 s each on 16 vCPUs (AMD EPYC).", "r²SCAN+rVV10 relaxation of a molecule in the DFT code, with the learned potential PET-MAD choosing the steps, 2 runs (6 to 9 atoms): 19 to 34 s each on 8 vCPUs (Intel Xeon).", "r²SCAN+rVV10 single point of a molecule in the DFT code, with a search for lower electronic states, 2 runs (6 to 9 atoms): 30 to 41 s each on 8 vCPUs (Intel Xeon).", "rev-vdW-DF2 single point of a molecule in the DFT code, with a search for lower electronic states, 2 runs (6 to 9 atoms): 19 to 27 s each on 8 vCPUs (Intel Xeon).", "optB88-vdW single point of a molecule in the DFT code, with a search for lower electronic states, 2 runs (6 to 9 atoms): 19 to 27 s each on 8 vCPUs (Intel Xeon).", "HSE06-D3(BJ) single point of a molecule in the DFT code, with a search for lower electronic states, 2 runs (6 to 9 atoms): 19 to 33 s each on 8 vCPUs (Intel Xeon).", "ωB97M-V single point of a molecule in the DFT code, with a search for lower electronic states, 2 runs (6 to 9 atoms): 60 to 92 s each on 8 vCPUs (Intel Xeon).", "rev-vdW-DF2 single point, with a search for lower electronic states, 2 runs (129 atoms): 101 to 115 s each on 16 vCPUs (AMD EPYC).", "optB88-vdW single point, with a search for lower electronic states, 2 runs (129 atoms): 99 to 115 s each on 16 vCPUs (AMD EPYC, Intel Xeon).", "HSE06-D3(BJ) single point, with a search for lower electronic states, 2 runs (129 atoms): 20 to 27 s each on one H200.", "ωB97M-V single point, with a search for lower electronic states, 2 runs (129 atoms): 44 to 45 s each on one H200.", "rev-vdW-DF2 single points on 3 structures in the DFT code, with a search for lower electronic states, 2 runs (129 atoms): 229 to 236 s each on 16 vCPUs (AMD EPYC, Intel Xeon).", "optB88-vdW single points on 3 structures in the DFT code, with a search for lower electronic states, 2 runs (129 atoms): 227 to 240 s each on 16 vCPUs (AMD EPYC, Intel Xeon).", "HSE06-D3(BJ) single points on 3 structures in the DFT code, with a search for lower electronic states, 2 runs (129 atoms): 74 to 80 s each on one H200.", "ωB97M-V single points on 3 structures in the DFT code, with a search for lower electronic states, 2 runs (129 atoms): 125 to 129 s each on one H200.", "r²SCAN+rVV10 force constants by finite differences in the DFT code, 4 runs (120 to 129 atoms): 113 to 1,412 s each on 16 vCPUs (AMD EPYC).", "r²SCAN+rVV10 force constants by finite differences in the DFT code (9 atoms): 322 s on 8 vCPUs (Intel Xeon)."]}